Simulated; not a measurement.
{"formula": "SrAgScTe3", "space_group": "Cmcm", "property": "band gap", "method": {"name": "HSE06, without phonons or spin–orbit coupling, but for the values that name the coupling", "program": "dft", "known_error": "In our tests on 80 compounds of Cu or Ag, HSE06 missed the measured gap by 0.35 eV on average, and was usually too narrow."}, "notes": ["The change that spin–orbit coupling makes to the gap is from HSE06 made self-consistent with it.", "Coordinates of k are in the reciprocal axes of the conventional cell."], "caution": "The crystal's structure or ground state is in some doubt; see the notes after the results.", "structure": {"cell": {"a": 4.32, "b": 14.438, "c": 11.081}, "sites": [["Ag", "4c", 0, 0.4674, 0.25], ["Sr", "4c", 0, 0.7619, 0.25], ["Sc", "4a", 0, 0, 0], ["Te", "4c", 0, 0.0862, 0.25], ["Te", "8f", 0, 0.3611, 0.0456]], "relaxed_in": "r²SCAN+rVV10", "starting_structure": "a calculated one from the Alexandria database"}, "values": {"band_gap_eV": 1.08, "gap_type": "indirect", "valence_top_at": "Γ", "conduction_bottom_at": "zone-boundary point k = (0, 1, 0)", "least_direct_gap_eV": 1.33, "least_direct_gap_at": "zone-boundary point k = (0, 1, 0)", "band_gap_with_spin_orbit_eV": 0.84, "least_direct_gap_with_spin_orbit_eV": 1.09}, "ground_state": {"method": "r²SCAN+rVV10", "program": "dft", "energy_above_hull_meV_per_atom": 36, "band_gap_eV": 0.66, "band_gap_with_spin_orbit_eV": 0.45, "magnetic_order": "none"}, "notes_on_the_results": {"notes": ["The remaining notes are on the crystal's structure and ground state.", "The crystal lies 36 meV per atom above another structure of this formula, one from OQMD in space group Pnma."]}, "run_times": {"this_property": ["HSE06 single point with band energies (12 atoms, 81 k-points, bands at 6 k-points): 60 s on 16 vCPUs (Intel Xeon).", "HSE06 single point, 2 runs (12 atoms): 11 s (12 k-points) and 20 s (81 k-points) on 16 vCPUs.", "HSE06+SOC single point (12 atoms, 12 k-points): 93 s on 16 vCPUs (Intel Xeon).", "Together these used 49 vCPU-minutes."]}}